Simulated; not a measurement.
{"what": "One Ar atom of 75 eV hits a free monolayer of h-BN, along the normal, as an ion from a plasma would", "aimed_at": "point 1 of an evenly scattered sequence", "series": "Other records change one of the energy, the projectile, the angle, the aim and the surface.", "method": "Born–Oppenheimer dynamics on r²SCAN forces from plane-wave PAW DFT in VASP, at a cutoff of 400 eV, with the PAW files B_GW, N_GW_new and Ar_GW, the Γ point, Gaussian smearing of 0.08 eV and no dipole correction. Our script moved the atoms by velocity Verlet, with a varying time step. The slab was relaxed in r²SCAN, to forces of 0.01 eV/Å, and starts at rest, with no thermal or zero-point motion. The Ar arrives as a neutral atom with 75 eV far from the surface, and stands for an ion that has been neutralised on its way in. Atoms over 8.1 Å to the side of the first contact have a weak friction, which takes up what would have spread sideways, unless the projectile has touched them or they're off their sites. Spin-polarised states are tried as atoms come loose. They're also tried every 70 steps while a bond is broken. Up to 32 more trials come every four steps while a recoil of B, C, N, O, S, Se, Mo or W that has been torn from its bonds has no moment, or has come back with a high spin (when a lower one is tried), and up to 20 of them every ten steps while a bond is broken and there's no spin. A torn recoil counts as loose. If a trial's state is lower, and the atom or group that gains the moment is loose, that gets the difference back as motion, having been pulled back by too high a state. Otherwise the difference is lost. Whatever comes clear of the slab is taken out of the cell, and its energy is corrected for the rest of its way by calculating it and the slab apart. The run ends 60 fs after the last atom had 1 eV or was on its way out, or at a limit of time or steps. It goes on for up to 510 fs after the hardest collision while a halogen, or a projectile heavier than He, is driven in and most of the energy is potential, since it may then rebound. If a bond has changed, or the slab has gained or lost an atom, it's then relaxed with its back held, which is a sudden quench. Any fall to another spin state that VASP made by itself, between trials, counts in the total's error.", "surface": "The sheet has the bulk crystal's lattice, and hangs free. The cell is B₇₅N₇₅, over 406 Å², and 0.0 Å thick.", "known_errors": "This is one trajectory, and no yield or mean. The first collision changes smoothly with the aim and the energy, but what leaves and what damage stays can change wholly with a shift of a few tenths of an Å, as a real surface's vibrations would bring. The surface is undamaged, where one under a plasma is soon disordered. The electrons stay in their ground state, so an ion's neutralisation energy and any heating of the electrons are left out. Along the part of its path that lies no more than 1 Å outside the slab, Lindhard and Scharff's formula puts the projectile's loss to them at 1.4 eV (2% of its energy), which is only a rough guide for so slow an atom, and ignores the slab's gap, which should lessen it. The usual cells' sizes and frictions were tested with the learned potential NEP89 and a ZBL repulsion, on 780 impacts of Ar at 25 to 75 eV on 13 surfaces, against cells of about 800 to 1,500 atoms, which for the amorphous ones were wider but no deeper. The projectile's fate was the same in 97%, and the energy that it kept differed by a mean 0.4% of the impact's. Where either cell lost an atom off its top, both lost as many in about 70%. The counts of broken bonds differed by 28% of their mean. The sheet has no substrate, which would stiffen it, and could catch or send back what passes through. This sort of impact hasn't been checked against measurements.", "depths": "Depths count down from the host's top, which is the highest atom of its own elements in the slab at rest, outside any loose molecule, and are negative above that. Bonds are judged by distance.", "first_atoms_near_the_line_of_flight_in_r²SCAN": [{"atom": "B", "depth_Å": 0.0, "off_the_line_by_Å": 0.71, "bonded_to": "3 N", "its_shortest_bond_Å": 1.44, "Bader_charge_e": 2.21}, {"atom": "N", "depth_Å": 0.0, "off_the_line_by_Å": 0.73, "bonded_to": "3 B", "its_shortest_bond_Å": 1.44, "Bader_charge_e": -2.22}, {"atom": "N", "depth_Å": 0.0, "off_the_line_by_Å": 1.87, "bonded_to": "3 B", "its_shortest_bond_Å": 1.44, "Bader_charge_e": -2.22}, {"atom": "B", "depth_Å": 0.0, "off_the_line_by_Å": 1.89, "bonded_to": "3 N", "its_shortest_bond_Å": 1.44, "Bader_charge_e": 2.22}], "outcome_in_r²SCAN": "The Ar goes right through the slab, and keeps 12.30 eV (16.4% of its energy). Knocked out through the back: N and B. Once relaxed, the slab's remaining atoms are within 0.4 Å of their places, and no bond between them is broken or new.", "the_trajectory_in_r²SCAN": {"fs": 197, "steps": 130, "its_closest_approaches_Å": {"B": 1.23, "N": 1.42}, "falls_to_a_lower_electronic_state": ["0.29 eV at 18 fs", "0.21 eV at 101 fs", "0.25 eV at 187 fs"], "what_came_clear": [{"what": "N", "through": "the back", "clear_after_fs": 44, "from_depths_Å": [0.0], "kinetic_energy_far_away_eV": 12.86, "degrees_from_the_normal": 36, "cost_of_the_rest_of_its_way_when_taken_out_eV": 0.17}, {"what": "B", "through": "the back", "clear_after_fs": 45, "from_depths_Å": [0.0], "kinetic_energy_far_away_eV": 11.77, "degrees_from_the_normal": 47, "cost_of_the_rest_of_its_way_when_taken_out_eV": 0.1}, {"what": "Ar", "through": "the back", "clear_after_fs": 79, "kinetic_energy_far_away_eV": 12.3, "degrees_from_the_normal": 9, "turned_by_degrees": 9, "cost_of_the_rest_of_its_way_when_taken_out_eV": 0.06}], "greatest_kinetic_energy_of_one_of_the_slab's_atoms_eV": {"B": {"in_the_trajectory": 17.96, "from_a_head-on_collision_of_two_free_atoms": 50.28}, "N": {"in_the_trajectory": 18.99, "from_a_head-on_collision_of_two_free_atoms": 57.66}}, "where_the_energy_is_at_the_end_eV": {"the_motion_of_all_that_left": 36.93, "the_motion_of_all_that_stayed": 7.57, "potential_energy": 28.01, "taken_up_by_friction": 1.56, "lost_in_changes_of_electronic_state": 0.74, "lost_by_the_total's_error": 0.19}, "some_steps": {"columns": ["fs", "the projectile's depth, Å", "its kinetic energy, eV", "its nearest atom, Å", "the slab's kinetic energy, eV", "the potential energy, eV"], "rows": [[0.7, -3.42, 75.03, "B 3.49", 0.0, -0.03], [4.1, -2.77, 74.82, "B 2.86", 0.0, 0.17], [7.5, -2.12, 73.0, "B 2.24", 0.02, 1.96], [11.0, -1.49, 64.03, "B 1.67", 0.62, 10.3], [15.4, -0.81, 32.08, "B 1.23", 13.11, 29.91], [22.5, -0.15, 13.02, "N 1.92", 40.5, 21.1], [30.8, 0.47, 10.98, "B 2.07", 36.27, 27.31], [39.1, 1.07, 11.17, "B 2.14", 30.75, 32.66], [48.0, 1.72, 11.69, "B 2.41", 5.85, 32.37], [65.9, 3.07, 12.4, "N 3.26", 6.93, 30.54], [74.3, 3.71, 12.38, "N 3.58", 6.1, 31.36], [116.1, null, null, null, 5.35, 31.59], [158.0, null, null, null, 6.14, 30.38]]}}, "the_hardest_collision": {"about": "The step with the greatest force on the projectile, before anything had left. Its potential energy counts from the slab at rest and the projectile far away, and is a single point in each method on r²SCAN's structures.", "fs": 15.4, "depth_Å": -0.81, "nearest_atom": "B", "distance_Å": 1.23, "r²SCAN_force_eV_per_Å": 67.4, "the_projectile's_kinetic_energy_eV": 32.08, "potential_energy_eV": {"r²SCAN": 29.91, "r²SCAN+rVV10": 29.76, "PBEsol": 28.51, "RPBE": 30.14}, "the_methods'_spread": "1.63 eV, which is 2% of the impact's energy"}, "afterwards": {"about": "The slab was relaxed in r²SCAN to forces of 0.06 eV/Å, which can leave a few tenths of an eV of strain. The lasting energy is that of this slab, and of each atom or group that was taken out, relaxed and at rest, over the untouched slab's and the free projectile's. The other methods' are single points on r²SCAN's structures. One k-point couples the damage to its periodic images, so each method's value includes +0.00 eV, by which a shifted 2×2 mesh changes r²SCAN's on the same structures. Places are given less the layer's own drift and ripples.", "lasting_energy_eV (negative is downhill)": {"r²SCAN": 22.96, "r²SCAN+rVV10": 23.1, "PBEsol": 23.95, "RPBE": 21.55}, "methods_on_its_sign": "they agree", "starting_places_with_no_like_atom_within_1_Å": "1 B and 1 N"}, "starting_structure": {"about": "36 atoms at and beneath the first contact, relaxed in r²SCAN. All places are in Cartesian Å, with x and y from the aim, and z from the host's top. The line of flight crosses x = y = 0 at z = 2.00.", "cell": [[18.754, -10.828, 0.0], [0.0, 21.655, 0.0], [0.0, 0.0, 14.0]], "r²SCAN_gap_on_these_k-points_eV": 5.44, "atoms": ["B 0.59 0.39 0.00", "N -0.66 -0.33 0.00", "N 1.85 -0.33 0.00", "B -0.66 -1.77 0.00", "N 0.60 1.84 0.00", "B -1.91 0.39 0.00", "B 1.85 -1.77 0.00", "N 0.60 -2.50 0.00", "B -0.65 2.56 0.00", "N -1.91 1.84 0.00", "B 3.10 0.39 0.00", "N -1.91 -2.50 0.00", "B 1.85 2.56 0.00", "N -3.16 -0.33 0.00", "N 3.10 1.84 0.00", "B -3.16 -1.77 0.00", "N 3.10 -2.50 0.00", "B 0.60 -3.94 0.00", "N -0.65 4.00 0.00", "B -3.16 2.56 0.00", "N 4.35 -0.33 0.00", "B -1.91 -3.94 0.00", "N 1.85 4.00 0.00", "B -4.41 0.39 0.00", "B 4.35 -1.77 0.00", "N -0.66 -4.66 0.00", "B 0.59 4.72 0.00", "N -4.41 1.84 0.00", "B 3.10 -3.94 0.00", "N 1.85 -4.66 0.00", "B 4.35 2.56 0.00", "N -4.41 -2.50 0.00", "B -1.91 4.72 0.00", "N -3.16 4.00 0.00", "B 5.60 0.39 0.00", "N -3.16 -4.66 0.00"]}, "run_times": ["r²SCAN relaxation in VASP (150 atoms): 1,069 s on 32 vCPUs (AMD EPYC).", "single points of a free atom or molecule in VASP, in several spin states (r²SCAN), 3 runs (1 atoms): 32 to 53 s each on 16 vCPUs (AMD EPYC).", "a leg of a r²SCAN trajectory in VASP, 7 runs (151 atoms): 985 to 8,733 s each on 32 vCPUs (AMD EPYC, Intel Xeon).", "r²SCAN relaxation in VASP, after an impact (148 atoms): 8,320 s on 32 vCPUs (AMD EPYC).", "single points in VASP (r²SCAN, r²SCAN+rVV10, PBEsol, RPBE), 3 runs (148 to 151 atoms): 364 to 1,065 s each on 32 vCPUs (AMD EPYC, Intel Xeon).", "single points of a free atom or molecule in VASP, in several spin states (r²SCAN, r²SCAN+rVV10, PBEsol, RPBE), 3 runs (1 atoms): 54 to 72 s each on 16 vCPUs (AMD EPYC, Intel Xeon).", "single point in VASP (r²SCAN), 2 runs (148 to 150 atoms): 691 to 1,101 s each on 32 vCPUs (AMD EPYC, Intel Xeon).", "r²SCAN single point in VASP, with Bader's charges by critic2 (150 atoms): 297 s on 32 vCPUs (Intel Xeon)."]}